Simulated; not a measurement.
{"formula": "MoN2", "space_group": "P6_3/mmc", "property": "point defect", "of": {"defect": "N vacancy"}, "method": {"name": "r²SCAN supercell at one k-point, searched from several starting structures in PBEsol, corrected for its size, and set against HSE06's band edges", "program": "VASP 6.6.1, with our DFT code for the band edges and the permittivity, and pydefect 0.10.1 for the correction", "known_error": "Seven anion vacancies' levels were 0.6 eV from measured ones on average; formation energies were 0.5 eV off for Schottky and Frenkel pairs, nearly all in halides, and a like calculation of neutral oxygen vacancies was 0.8 eV off."}, "notes": ["Charges from +3 to −3 were calculated, in a supercell of 72 atoms whose images lie 9.7 Å apart. There, at one mean-value k-point, away from Γ, VASP relaxed ten defect structures with PBEsol, and then, with r²SCAN, the best at each charge that the defect held. A relaxation stops, often at its first step in the second functional, once it is predicted to gain under 4 meV more in the first or 8 meV in the second, and that gain is counted. One that runs out of steps may have up to 50 meV left. The size correction (after Kumagai and Oba) uses a static permittivity of 13.0 to 17.4 by axis.", "The remaining notes are on the crystal's structure and ground state.", "The gap in r²SCAN is typically 20 to 30% too narrow, by our tests."], "caution": "Some of these results are doubtful; see the notes after them.", "structure": {"cell": {"a": 2.912, "c": 7.715}, "sites": [["Mo", "2c", "1/3", "2/3", 0.25], ["N", "4e", 0, 0, 0.0893]], "relaxed_in": "r²SCAN", "starting_structure": "a calculated one from the Open Quantum Materials Database"}, "values": {"host_band_gap_eV": 1.58, "stable_charges": [1, 0, -1, -2], "transition_levels": [{"charges": "+1/0", "above_valence_band_eV": 0.36, "below_conduction_band_eV": 1.22}, {"charges": "0/-1", "above_valence_band_eV": 0.66, "below_conduction_band_eV": 0.92}, {"charges": "-1/-2", "above_valence_band_eV": 1.46, "below_conduction_band_eV": 0.12}], "formation_energy_with_fermi_level_at_valence_band_top_eV": {"+1": 2.17, "0": 2.53, "-1": 3.19, "-2": 4.65, "-3": 6.64}, "formation_energy_with_fermi_level_in_mid_gap_eV": 2.4, "growth_for_these_energies": {"chemical_potentials_from_elements_at_0_K_eV": {"N": 0.0}, "in_equilibrium_with": ["the phases into which the crystal would decompose, in its place"]}, "unpaired_electrons": {"+1": 0, "0": 1, "-1": 0, "-2": 1}, "capture_of_a_carrier": {"charge_before": 0, "captures": "electron", "zero_phonon_line_eV": 0.92, "relaxation_energy_eV": 0.09, "mean_phonon_energy_meV": 54, "huang_rhys_factor": 1.6, "classical_barrier_to_nonradiative_capture_eV": 2.06, "emission_peak_if_radiative_eV": 0.84, "emission_width_at_300_K_eV": 0.18}}, "ground_state": {"method": "r²SCAN", "program": "our DFT code", "energy_above_hull_meV_per_atom": 32, "magnetic_order": "none"}, "notes_on_the_results": {"notes": ["Aligned by the mean electrostatic potential, HSE06's valence-band top lies 0.30 eV below r²SCAN's, and its conduction-band bottom 0.06 eV above r²SCAN's, whose gap is 1.23 eV with the supercell's settings. Unless it is said below, a deep level stays put while those edges move, so its depth changes by that edge's shift.", "At a charge of +1, its nearest N (at first 1.38 Å away) moves about 0.15 Å inwards. At a charge of 0, with one unpaired electron and 50% of the atoms' spin on three Mo and one N, its nearest N (at first 1.38 Å away) moves about 0.05 Å inwards. At a charge of −1, its nearest N (at first 1.38 Å away) moves about 0.05 Å outwards. At a charge of −2, with one unpaired electron and 66% of the atoms' spin on two Mo, its nearest N (at first 1.38 Å away) moves about 0.05 Å outwards.", "By these energies the crystal can't form from N₂ at 1000 K and 1 bar (−1.03 eV for N), so, of the growths that its competing phases allow, the one that needs the least of that gas is taken, whether or not it is the best. These energies put the crystal 27 meV per atom above its competing phases of other formulas, which is within the functional's error, so it is taken as level with them, which narrows the chemical potentials' range or fixes them.", "At a charge of 0 the defect can capture an electron from the conduction-band bottom, which frees 0.92 eV. The atoms then move, by 0.8 amu^½ Å in mass-weighted distance, and give 0.09 eV to phonons, so the emission peaks at 0.84 eV. By the forces that set off that motion, the phonons' mean energy is 54 meV, and so the Huang–Rhys factor is 1.6. That makes the band 0.16 eV wide at half its height in the cold, and 0.18 eV at 300 K. The two states' parabolas cross 2.1 eV up, which is the classical barrier to capture without light. Any error in HSE06's gap passes into these energies. Stiff modes rule the phonons' mean energy, so the Huang–Rhys factor is a lower bound. In our tests in GaN, this method's emission peaks were 0.15 to 0.9 eV too low.", "That near the conduction-band bottom, and at so high a charge, (−1/−2) may not lie in the gap at all, given the error of the correction for the cell's size."]}, "run_times": {"this_property": ["Our DFT code, r²SCAN single point (6 atoms, 192 k-points): 5 s on 4 vCPUs (AMD EPYC).", "Our DFT code, HSE06 single point (6 atoms, 324 k-points): 10 s on 16 vCPUs (AMD EPYC).", "Our DFT code, r²SCAN single point with band energies (6 atoms, 400 k-points, bands at 4 k-points): 5 s on 4 vCPUs (AMD EPYC).", "Our DFT code, r²SCAN DFPT Γ-point phonons, permittivity and Born charges with their ground state (6 atoms, 484 k-points, further k-points of its own for the field's response): 13 s on 16 vCPUs (AMD EPYC).", "pydefect, finite-size charge corrections, 14 runs: 2 s each on 4 vCPUs, summing to 28 s.", "Its runs, timed or not, include those on the perfect crystal, and any on an element, but not those behind its hull of competing phases."]}}